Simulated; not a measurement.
{"formula": "Ag3Ga8Al2", "space_group": "C2/m", "property": "orbital make-up of the electronic states", "method": {"name": "r²SCAN, with Löwdin's projections of the states", "program": "our DFT code", "known_error": "In our tests on 61 crystals, our DFT code and VASP agreed within 0.05 eV on a centre and 1 point on a share nine times in ten, but another choice of orbitals often changes a share by 10 to 60% of itself, and typically moves a centre by 0.1 eV, or by 0.3 for an early metal's d and 0.7 for a metal's p."}, "notes": ["Our DFT code projects the states on free atoms' orbitals, made orthogonal by Löwdin's method, and our own script averages over energy, so counts and shares are approximate.", "A shell's centre is the mean energy of the middle 80% of its filled states, over all its element's atoms, and its marks are the means around their 10% and 90% points. Its count includes its share of the bonds, so a formally empty shell has one too.", "Energies are from the Fermi level, and states are counted down to −12 eV, or −17 for Ga 4s, Ga 4p and Al 3p. A shell may have gaps between its marks, so its centre is a mean and needn't be a level. Weight in a distant band can pull a mark far out, and the centre too.", "Densities of states are of both spins, and are converged to about 5%, except beside narrow peaks and in dips. Those at the Fermi level are averaged over about 0.1 eV, so beside a steep edge they take in its tail.", "The rest of the states lies in shells that aren't named, such as most elements' outer s, or in no orbital, as between the atoms. Most metals' empty p shells aren't projected on, so their neighbours' counts and shares take in part of that weight."], "structure": {"cell": {"a": 12.413, "b": 8.525, "c": 4.48, "beta": 91.25}, "sites": [["Ag", "2a", 0, 0, 0], ["Ag", "4h", 0, 0.2185, 0.5], ["Ga", "4i", 0.1643, 0, 0.5825], ["Ga", "4i", 0.4379, 0, 0.7426], ["Ga", "8j", 0.1524, 0.2218, 0.0652], ["Al", "4i", 0.3251, 0, 0.2319]], "relaxed_in": "r²SCAN", "starting_structure": "a calculated one from the Alexandria database"}, "values": {"filled_shells": {"Ag 4d": {"electrons_per_atom": 9.7, "centre_eV": -5.53, "lower_mark_eV": -6.7, "upper_mark_eV": -4.3}, "Ga 4s": {"electrons_per_atom": 1.2, "centre_eV": -6.12, "lower_mark_eV": -9.9, "upper_mark_eV": -1.3}, "Ga 4p": {"electrons_per_atom": 2.1, "centre_eV": -3.91, "lower_mark_eV": -8.5, "upper_mark_eV": -0.7}, "Al 3p": {"electrons_per_atom": 1.9, "centre_eV": -4.57, "lower_mark_eV": -9.3, "upper_mark_eV": -0.9}}, "states_at_the_fermi_level_per_eV_per_atom": 0.32, "mean_states_per_eV_per_atom_in_ranges_from_the_fermi_level": {"−1.5 to 0 eV": 0.32, "−0.3 to 0 eV": 0.32, "0 to 0.3 eV": 0.3, "0 to 1.5 eV": 0.34}, "shares_at_the_fermi_level_percent": {"Ga 4p": 54, "Ga 4s": 21, "Al 3p": 9, "Ag 4d": 5, "the rest": 11}, "states_at_the_fermi_level_per_eV_per_atom_of_its_element": {"Ag 4d": 0.064, "Ga 4s": 0.11, "Ga 4p": 0.28, "Al 3p": 0.18}}, "ground_state": {"method": "r²SCAN", "program": "our DFT code", "energy_above_hull_meV_per_atom": 123, "magnetic_order": "none"}, "notes_on_the_results": {"notes": ["Within 1.5 eV of the Fermi level the density of states, per eV and atom and averaged over about 0.1 eV, is highest (0.40) at +1.45 eV. Within 1.5 eV of the Fermi level it is lowest (0.29) at +0.20 eV."]}, "run_times": {"this_property": ["Our DFT code, r²SCAN single point with density of states (13 atoms, 200 k-points, 1,500-point k-mesh for the density of states): 41 s on 16 vCPUs (AMD EPYC)."]}}